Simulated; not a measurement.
{"material": "amorphous SiO₂/largely crystalline HfO₂ with an oxide layer of 50% In and 50% Sr", "family": "dipole layers between amorphous silica and largely crystalline hafnia", "design": {"dopant": "Sr", "codopant": "In", "share": 50}, "added_cations_1e14_per_cm2": {"In": 3.63, "Sr": 3.63}, "method": "Learned potentials made this structure. NEP89 quenched the two films, and PET-MAD relaxed them, and then, with every mass set to 25 u, melted the middle of the stack at 5000 K, held it at 3200 K for 4.5 ps, cooled it to 1400 K in 9 ps and then to 100 K, and relaxed it. r²SCAN at 500 eV (PAW, Γ point, dipole correction) then relaxed it for up to 12 steps, towards 0.12 eV/Å. Atoms tagged 0 stayed where the potentials put them, and those tagged 2 moved as one body. The undoped stacks' and crystalline oxides' values were calculated beforehand in the DFT code, with the same PAW files. A threshold shift is the vacuum step of a blank, which is the same stack with a layer of HfO₂, less this stack's.", "check_against_measurements": "This method missed its check: for six elements, differences between mean shifts were 0.32 V off, where 0.25 was allowed and predicting no change gives 0.44. That supports a large change's direction, and not its size. The other quantities are unchecked. No measured shift was compared for In. Measured with Sr alone, in other stacks: the most negative of five caps of unknown dose (Kirsch et al., Applied Physics Letters, 2008), whose shifts were 0.25 to 0.6 V in size (Sivasubramani et al., VLSI Symposium 2007).", "limits": "There is no silicon channel, gate metal or fixed charge, and the layer was put at the interface by hand. The potentials have no explicit long-range electrostatics. PET-MAD's energies favour large dipoles more than r²SCAN's do, so it probably exaggerates differences between layers. The slab's free faces can set its gap. The melt's height is fixed by an assumed volume for each oxide, which the added thickness mostly repeats.", "note": "This is one small glass. Its step scatters from glass to glass by 0.6 to 1.2 V, depending on the layer, so only the mean of many is a prediction. A state's shares are as the DFT code divides it among the atoms, and another division would give other shares.", "zero_of_the_shifts": "The blank only adds HfO₂ to HfO₂, which should shift nothing, yet its vacuum step lies 0.26 ± 0.05 V from that of the stack with no layer, for an unknown cause. So the zero of these shifts is unsure by about that much, and those from the blank were mostly more negative than the measured ones.", "threshold_shift_of_all_cells_V": {"mean": -0.814, "standard_error": 0.07, "cells": 127, "mean_from_the_stack_with_no_layer": -0.549}, "r2SCAN": {"vacuum_step_hafnia_less_silica_eV": -0.937, "slab_gap_eV": 3.0, "highest_filled_state_shares": {"Si": 0.0, "O": 0.95, "Hf": 0.05, "Sr": 0.0, "In": 0.0}, "lowest_empty_state_shares": {"Si": 0.04, "O": 0.56, "Hf": 0.03, "Sr": 0.05, "In": 0.33}, "threshold_shift_V": -1.085, "largest_force_left_eV_per_angstrom": 0.091, "dopants": {"In": {"effective_coordination_number": 4.22, "oxygen_bond_angstrom": 2.095, "share_of_its_oxygens_on_Si": 0.5, "share_of_its_oxygens_on_Hf": 0.43}, "Sr": {"effective_coordination_number": 5.04, "oxygen_bond_angstrom": 2.511, "share_of_its_oxygens_on_Si": 0.48, "share_of_its_oxygens_on_Hf": 0.52}}, "Si_O_Si_bridges": 43, "oxygens_on_one_Si": 10, "O_O_bonds": 0}, "structure_from_the_learned_potentials": {"cell_angstrom": [10.5, 10.5, 29.0], "elements": "Si O Si O Si O Si Si O O O Si O Si O O O Si O O O O Si O Si O O O O Si O O O O O O Si Si Si Si Si O O O O O Si O O O O O O O O O Si O O O Si Si O O O Si O Si O O Si Si O O Hf Hf O O Hf O Hf O O O O Hf Hf O Hf O Hf O O Hf O O O O O Hf O Hf O O O O Hf O O O O Hf O O Hf O O Hf Hf O O Hf O Hf Hf O Hf O O O Hf O O O Hf O O O O O O Hf Hf O O O O Sr In O O In O O Sr In O In O O Sr Sr", "tags": "010100001111110111111101100110010010111010000111100000100001010011010010121221122121122112221112211121211111221211112211122212121221221222121222111111111111111111", "positions_angstrom": [[3.743, 9.258, 7.368], [5.941, 3.784, 10.633], [0.996, 9.025, 6.527], [4.432, 1.808, 11.317], [5.669, 6.847, 7.534], [3.729, 0.395, 7.582], [1.188, 6.043, 6.207], [9.689, 3.949, 5.976], [9.388, 0.303, 14.318], [2.795, 5.113, 14.615], [1.884, 6.384, 12.454], [8.744, 1.467, 9.37], [1.071, 7.909, 10.589], [1.61, 3.777, 10.762], [6.398, 7.084, 8.96], [7.594, 6.007, 13.836], [6.95, 1.812, 12.011], [8.269, 5.824, 12.351], [0.492, 4.715, 10.012], [1.557, 10.354, 14.805], [8.175, 4.172, 12.232], [1.1, 2.296, 10.38], [3.985, 4.706, 6.329], [0.734, 0.788, 12.511], [5.384, 1.64, 12.661], [5.349, 4.508, 5.403], [6.988, 3.467, 7.237], [9.509, 0.642, 10.6], [5.356, 0.17, 13.362], [10.188, 5.199, 8.642], [9.614, 4.097, 7.603], [0.803, 2.219, 14.8], [8.946, 6.193, 8.926], [3.477, 3.138, 6.567], [1.648, 3.875, 12.394], [4.702, 2.614, 8.649], [7.358, 3.213, 11.198], [0.665, 7.365, 12.075], [4.529, 3.03, 10.205], [4.295, 1.884, 7.264], [0.656, 0.863, 10.921], [2.595, 9.152, 6.219], [4.532, 5.652, 7.579], [8.241, 4.316, 5.271], [0.747, 9.041, 8.137], [3.169, 3.932, 10.282], [1.646, 5.128, 13.463], [8.237, 8.584, 10.241], [0.628, 8.406, 13.357], [8.18, 1.117, 6.232], [0.695, 7.567, 5.86], [9.844, 1.242, 8.242], [0.072, 10.287, 6.039], [0.232, 5.026, 5.39], [1.651, 10.325, 10.212], [2.716, 5.594, 5.804], [6.854, 4.629, 6.085], [5.634, 1.477, 6.452], [7.288, 1.22, 8.643], [8.468, 2.904, 10.067], [9.772, 1.103, 6.59], [0.399, 0.8, 14.107], [5.046, 8.304, 7.032], [3.22, 8.6, 8.761], [7.355, 6.312, 11.135], [7.815, 7.133, 9.767], [6.85, 6.189, 6.595], [1.708, 8.9, 9.436], [0.929, 5.877, 7.818], [10.278, 2.436, 5.792], [1.359, 8.734, 14.831], [7.044, 1.832, 7.147], [6.91, 1.229, 19.786], [3.091, 3.027, 21.717], [5.343, 1.231, 18.31], [1.842, 6.519, 23.303], [5.945, 4.774, 23.727], [1.697, 1.308, 19.933], [2.806, 10.031, 19.609], [0.695, 4.77, 23.729], [1.842, 3.021, 23.303], [4.205, 1.273, 20.017], [8.34, 3.021, 21.717], [4.015, 3.032, 18.026], [5.031, 1.111, 16.185], [9.754, 8.269, 22.199], [7.092, 3.022, 23.304], [6.608, 6.501, 18.016], [2.76, 3.059, 19.614], [0.698, 8.27, 23.723], [4.504, 8.273, 22.199], [5.619, 10.023, 21.913], [4.278, 4.811, 19.977], [5.488, 4.727, 18.278], [9.463, 4.724, 19.927], [0.697, 1.272, 23.726], [8.339, 6.525, 21.716], [9.474, 1.232, 20.118], [7.938, 2.943, 14.929], [5.491, 8.287, 18.286], [3.138, 4.775, 23.675], [8.018, 6.524, 19.575], [0.368, 6.518, 21.913], [4.05, 6.512, 17.916], [4.258, 8.197, 20.004], [1.744, 4.799, 19.876], [8.066, 9.998, 19.589], [9.518, 8.378, 20.058], [0.37, 3.022, 21.913], [3.088, 10.021, 21.715], [1.712, 8.291, 19.816], [9.755, 4.77, 22.2], [1.251, 3.043, 18.064], [6.971, 4.712, 19.715], [0.213, 1.252, 18.524], [0.44, 8.228, 16.047], [8.389, 1.275, 23.675], [1.841, 10.02, 23.3], [0.275, 8.356, 18.333], [1.397, 10.117, 18.069], [4.122, 9.942, 18.096], [9.755, 1.272, 22.199], [5.946, 1.272, 23.728], [7.09, 6.522, 23.302], [8.012, 2.92, 19.512], [3.139, 8.272, 23.674], [2.825, 6.534, 19.59], [3.139, 1.274, 23.668], [6.949, 8.28, 19.781], [8.386, 4.773, 23.672], [4.504, 4.773, 22.2], [9.342, 6.805, 18.109], [8.39, 8.272, 23.675], [8.339, 10.023, 21.718], [0.231, 4.889, 18.355], [5.618, 3.022, 21.914], [3.089, 6.522, 21.716], [5.947, 8.275, 23.726], [9.382, 10.072, 18.012], [0.366, 10.021, 21.913], [9.15, 2.432, 17.908], [4.507, 1.272, 22.197], [7.093, 10.022, 23.304], [5.618, 6.524, 21.912], [9.828, 4.785, 16.627], [9.67, 6.67, 12.126], [5.364, 8.168, 16.085], [7.913, 0.949, 16.227], [9.83, 3.596, 15.022], [1.376, 6.543, 18.071], [6.655, 10.034, 17.949], [6.472, 4.235, 14.523], [6.538, 2.943, 17.954], [5.1, 2.893, 13.658], [9.029, 6.801, 15.708], [4.518, 9.863, 15.263], [0.168, 5.235, 14.101], [3.934, 6.56, 15.776], [5.219, 4.868, 16.038], [2.947, 8.282, 14.925], [8.072, 9.9, 12.179], [3.319, 2.879, 15.644]]}, "structure_after_r2SCAN": {"cell_angstrom": [10.5, 10.5, 29.0], "elements": "Si O Si O Si O Si Si O O O Si O Si O O O Si O O O O Si O Si O O O O Si O O O O O O Si Si Si Si Si O O O O O Si O O O O O O O O O Si O O O Si Si O O O Si O Si O O Si Si O O Hf Hf O O Hf O Hf O O O O Hf Hf O Hf O Hf O O Hf O O O O O Hf O Hf O O O O Hf O O O O Hf O O Hf O O Hf Hf O O Hf O Hf Hf O Hf O O O Hf O O O Hf O O O O O O Hf Hf O O O O Sr In O O In O O Sr In O In O O Sr Sr", "tags": "010100001111110111111101100110010010111010000111100000100001010011010010121221122121122112221112211121211111221211112211122212121221221222121222111111111111111111", "positions_angstrom": [[3.743, 9.258, 7.368], [5.923, 3.852, 10.551], [0.996, 9.025, 6.527], [4.429, 1.807, 11.209], [5.669, 6.847, 7.534], [3.729, 0.395, 7.582], [1.188, 6.043, 6.207], [9.689, 3.949, 5.976], [9.486, -0.001, 14.013], [2.917, 5.027, 14.438], [1.926, 6.214, 12.304], [8.747, 1.483, 9.36], [1.122, 7.74, 10.433], [1.618, 3.728, 10.687], [6.398, 7.084, 8.96], [7.654, 5.995, 13.752], [6.982, 1.82, 11.791], [8.3, 5.864, 12.271], [0.477, 4.684, 9.998], [1.708, 10.274, 14.533], [8.134, 4.244, 12.058], [1.174, 2.252, 10.195], [3.985, 4.706, 6.329], [0.833, 1.01, 12.446], [5.45, 1.612, 12.49], [5.349, 4.508, 5.403], [6.988, 3.467, 7.237], [9.51, 0.7, 10.609], [5.489, 0.125, 13.138], [10.188, 5.199, 8.642], [9.614, 4.097, 7.603], [0.699, 1.955, 14.968], [8.946, 6.193, 8.926], [3.477, 3.138, 6.567], [1.666, 3.723, 12.319], [4.702, 2.614, 8.649], [7.353, 3.257, 11.047], [0.751, 7.235, 11.923], [4.516, 3.076, 10.17], [4.295, 1.884, 7.264], [0.667, 0.889, 10.868], [2.595, 9.152, 6.219], [4.532, 5.652, 7.579], [8.241, 4.316, 5.271], [0.747, 9.041, 8.137], [3.167, 3.98, 10.223], [1.699, 4.999, 13.361], [8.32, 8.673, 10.007], [0.826, 8.364, 13.088], [8.18, 1.117, 6.232], [0.695, 7.567, 5.86], [9.844, 1.242, 8.242], [0.072, 10.287, 6.039], [0.232, 5.026, 5.39], [1.598, 10.227, 10.276], [2.716, 5.594, 5.804], [6.854, 4.629, 6.085], [5.634, 1.477, 6.452], [7.288, 1.22, 8.643], [8.49, 2.973, 9.939], [9.772, 1.103, 6.59], [0.447, 0.678, 13.981], [5.046, 8.304, 7.032], [3.22, 8.6, 8.761], [7.39, 6.543, 11.151], [7.846, 7.201, 9.698], [6.85, 6.189, 6.595], [1.709, 8.86, 9.418], [0.929, 5.877, 7.818], [10.278, 2.436, 5.792], [1.507, 8.66, 14.563], [7.044, 1.832, 7.147], [7.179, 1.279, 19.355], [3.347, 3.075, 21.28], [5.598, 1.28, 17.919], [2.099, 6.567, 22.867], [6.202, 4.821, 23.291], [1.935, 1.37, 19.427], [3.057, 10.087, 19.166], [0.952, 4.818, 23.293], [2.099, 3.069, 22.867], [4.449, 1.264, 19.591], [8.597, 3.068, 21.281], [4.238, 3.053, 17.66], [5.25, 1.129, 15.838], [10.01, 8.317, 21.763], [7.349, 3.069, 22.867], [6.926, 6.525, 17.567], [2.95, 3.133, 19.208], [0.954, 8.318, 23.287], [4.761, 8.321, 21.762], [5.876, 10.071, 21.477], [4.5, 4.852, 19.564], [5.722, 4.75, 17.884], [9.71, 4.733, 19.529], [0.954, 1.319, 23.29], [8.596, 6.572, 21.28], [9.752, 1.312, 19.634], [8.091, 2.786, 14.511], [5.753, 8.295, 17.893], [3.395, 4.822, 23.239], [8.245, 6.514, 19.204], [0.625, 6.566, 21.477], [4.346, 6.549, 17.554], [4.52, 8.255, 19.584], [1.955, 4.879, 19.482], [8.337, 10.024, 19.175], [9.801, 8.517, 19.663], [0.627, 3.069, 21.477], [3.345, 10.068, 21.279], [1.979, 8.346, 19.394], [10.012, 4.817, 21.764], [1.432, 3.166, 17.605], [7.205, 4.725, 19.31], [0.454, 1.292, 17.991], [0.53, 8.178, 15.737], [8.646, 1.323, 23.238], [2.098, 10.068, 22.864], [0.542, 8.424, 17.929], [1.664, 10.165, 17.603], [4.343, 9.93, 17.612], [10.012, 1.32, 21.763], [6.203, 1.319, 23.292], [7.347, 6.57, 22.866], [8.283, 2.948, 19.037], [3.396, 8.319, 23.237], [3.08, 6.589, 19.178], [3.395, 1.321, 23.232], [7.219, 8.29, 19.369], [8.643, 4.82, 23.235], [4.761, 4.82, 21.764], [9.668, 6.861, 17.868], [8.646, 8.32, 23.239], [8.595, 10.071, 21.282], [0.458, 5.033, 17.966], [5.875, 3.07, 21.478], [3.346, 6.57, 21.28], [6.204, 8.322, 23.29], [9.622, 10.07, 17.566], [0.623, 10.068, 21.477], [9.324, 2.34, 17.352], [4.763, 1.319, 21.761], [7.349, 10.07, 22.868], [5.875, 6.571, 21.476], [9.597, 4.849, 16.533], [9.753, 6.587, 12.052], [5.622, 8.145, 15.699], [8.048, 0.81, 15.798], [9.882, 3.501, 15.112], [1.69, 6.596, 17.603], [6.884, 10.041, 17.573], [6.64, 4.127, 14.311], [6.769, 2.983, 17.527], [5.18, 2.865, 13.476], [8.87, 6.919, 15.618], [4.639, 9.838, 15.066], [0.273, 5.073, 14.081], [4.124, 6.53, 15.436], [5.388, 4.86, 15.743], [3.092, 8.225, 14.702], [7.956, 9.833, 12.019], [3.418, 2.801, 15.377]]}, "run_times": ["melt and quench of 2 cells with the learned potential PET-MAD, 64 runs (162 atoms): 3,182 to 5,678 s each on 4 vCPUs (AMD EPYC, Intel Xeon).", "r²SCAN relaxation, 128 runs (162 atoms): 132 to 921 s each on 16 vCPUs (AMD EPYC, Intel Xeon).", "HSE06 single point, 4 runs (162 atoms): 503 to 770 s each on 16 vCPUs (AMD EPYC)."]}